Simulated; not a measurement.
{"formula": "MoTe2", "space_group": "P-6m2", "property": "self-trapping of a carrier as a small polaron", "of": {"carrier": "electron"}, "method": {"name": "r²SCAN+rVV10 supercell at one k-point, searched from several distortions in PBEsol, with the carrier's self-interaction avoided by taking its energy from an orbital of the distorted, neutral cell and its forces from a run with a twentieth of it", "program": "VASP 6.6.1, with our DFT code for the permittivities", "known_error": "In 34 cases in oxides and halides, of which only three were free holes, it agreed with measurement on whether a carrier traps itself."}, "notes": ["A starting distortion around a single atom was calculated for Mo, and for no other element.", "Only a few of the crystal's bonds and sites were distorted, so a trap elsewhere isn't ruled out.", "The values leave out spin–orbit coupling.", "The remaining notes are on the crystal's structure and ground state.", "Without spin–orbit coupling, a narrow gap in r²SCAN+rVV10 of a compound of Sb, Te, Hg or Tl can be too wide as well as too narrow."], "structure": {"cell": {"a": 3.54, "c": 22.015}, "sites": [["Mo", "1a", 0, 0, 0], ["Mo", "2h", "1/3", "2/3", 0.3222], ["Te", "2g", 0, 0, 0.2406], ["Te", "2g", 0, 0, 0.4037], ["Te", "2h", "1/3", "2/3", 0.0815]], "relaxed_in": "r²SCAN+rVV10", "starting_structure": "a calculated one from the Alexandria database"}, "values": {"trapping_energy_eV": 0.0}, "ground_state": {"method": "r²SCAN+rVV10", "program": "our DFT code", "energy_above_hull_meV_per_atom": 11, "magnetic_order": "none"}, "notes_on_the_results": {"notes": ["The supercell has 81 atoms, and its images lie 10.6 Å apart. In that cell, at one mean-value k-point, away from Γ, VASP relaxed three starting distortions with PBEsol, in which none bound the electron, and then the likeliest of them with r²SCAN+rVV10. In r²SCAN+rVV10, at that k-point, the undistorted cell's lowest empty orbital is 80% on Mo and 20% on Te, counting only what lies within spheres about the atoms, which would miss much of it if it is s-like.", "No self-trapped electron was found. From the likeliest starting structure it spread too far to count as localised in both functionals, even when the forces that it exerts on the atoms were artificially increased. So the trapping energy is given as 0. A large polaron, wider than the cell, isn't ruled out.", "The remaining notes are on the crystal's structure and ground state.", "The crystal lies 11 meV per atom above another structure of this formula, a measured one (COD 9009147) in space group P6_3/mmc."]}, "run_times": {"this_property": ["Our DFT code, r²SCAN single point, 2 runs (9 atoms): 6 s (49 k-points) and 12 s (242 k-points) on 4 vCPUs (AMD EPYC).", "Our DFT code, r²SCAN single point with band energies, 2 runs (9 atoms, 162 k-points): 14 s (bands at 26 k-points) and 22 s (bands at 75 k-points) on 4 vCPUs (AMD EPYC).", "Our DFT code, r²SCAN DFPT Γ-point phonons, permittivity and Born charges with their ground state (9 atoms, 162 k-points, further k-points of its own for the field's response): 67 s on 16 vCPUs (AMD EPYC)."]}}